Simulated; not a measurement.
{"material": "amorphous Ti₀.₇Ga₀.₃O₁.₈₅ on 4H-SiC", "family": "amorphous insulators on GaN and silicon carbide", "design": {"channel": "4H-SiC", "host": "Ti", "guest": "Ga", "share": 0.3, "nitrogen": 0}, "what": "one cell of amorphous Ti₀.₇Ga₀.₃O₁.₈₅", "formula": "Ga12Ti28O74", "method": "Quenched from the melt with the learned potential PET-MAD, which also gave the vibrations, and relaxed with its cell in r²SCAN (our DFT code). The gap with vibrations is from one snapshot, so its difference from the gap at rest is noisy. A gap is at Γ. It passes over one filled level for every 20 anions, and up to as many empty ones that are spread over fewer than ten atoms. The number of empty levels that are passed over is 2 in r²SCAN, 2 in HSE06, and in dielectric-dependent PBE0 2 at rest and 3 in the snapshot. So those four gaps may not all end on the same level. With 2 empty levels passed over in each, and the same filled ones, the gaps would be 3.35, 4.56, 5.16 and 4.85 eV. Our DFT code is version 0.2.0, and VASP is version 6.6.1, in our patched build r10. PET-MAD gives forces in two ways, as the gradient of its energy and by a quicker direct prediction, which needn't agree with it. This cell was quenched with the gradient, and the glasses in the method's own check against measurements with the direct forces. The optical permittivity is from r²SCAN in VASP.", "check_against_measurements": {"summary": "Barriers for holes were compared with 18 photoemission values from three groups, mostly of simple oxides on GaN. A change of insulator within one group's values was 0.63 eV off, against 1.03 eV for predicting no change, but among the metal oxides alone it was hardly better than predicting no change. Barriers for electrons failed the same check (1.6 eV off, no better than no change), and oxynitrides, the interface's own dipole and the other properties are unchecked.", "properties": {"barrier for holes": {"bar": "missed, with an error in a change of 0.63 eV, where 0.5 was allowed and predicting no change gives 1.03", "least_change_taken_as_resolved": "0.65 eV"}}, "failed": {"barrier for electrons": "an error in a change of 1.63 eV, against a bar of 0.50 and 1.60 for predicting no change"}}, "known_limit": "Against 12 measured cases on GaN and SiC, ten of this method's conduction edges were within about 0.8 eV, as often high as low. MgO's was about 3 eV too low, and that of an oxide of Al and Ti 1.5 eV too high. So a change in the barrier for electrons between insulators was no better than predicting none.", "caveats": ["By our own rule, a cell is partly crystallised if its cations' strongest Bragg peak is over half a perfect crystal's. Glassy ones have 0.15 to 0.4 of it, and some lie between.", "The hybrid's gaps of these glasses can miss those of real films by about 2 eV either way. Silica's is 9.9 eV against a measured 8.9 (Afanas'ev and Stesmans, 2000), and MgO's barriers on GaN are 2.3 eV for holes and 0.1 for electrons, against a measured 1.2 and 2.8 (Supardan and colleagues, 2019)."], "quench_ps": 14.1, "partly_crystallised": false, "density_g_cm3": 3.903, "optical_permittivity_zz": 4.302, "gap_ev": {"r2scan": 3.353, "hse06": 4.56, "dielectric_dependent_pbe0": 5.16, "dielectric_dependent_pbe0_with_vibrations": 5.018}, "cations": {"Ga": {"anions_around": 4.417, "median_bond_angstrom": 1.867}, "Ti": {"anions_around": 5.571, "median_bond_angstrom": 1.936}}, "largest_force_left_ev_angstrom": 0.019, "structure_from_learned_potential": {"lattice_angstrom": [[11.308, 0.0, 0.0], [0.0, 11.308, 0.0], [0.0, 0.0, 11.308]], "sites_fractional": [["Ga", 0.7461, 0.5087, 0.3625], ["O", 0.4454, 0.0402, 0.4974], ["O", 0.653, 0.4211, 0.2517], ["O", 0.5772, 0.3736, 0.913], ["O", 0.7665, 0.7723, 0.5783], ["O", 0.1971, 0.2827, 0.1703], ["Ga", 0.3665, 0.7877, 0.176], ["Ga", 0.9621, 0.2408, 0.905], ["O", 0.988, 0.1412, 0.7702], ["Ti", 0.8084, 0.7551, 0.7252], ["O", 0.3824, 0.2745, 0.5609], ["O", 0.9309, 0.059, 0.518], ["Ti", 0.6402, 0.4125, 0.0694], ["Ti", 0.2282, 0.8403, 0.6296], ["O", 0.7815, 0.2544, 0.8937], ["O", 0.5771, 0.2921, 0.4404], ["O", 0.1418, 0.2362, 0.9235], ["Ti", 0.2667, 0.8657, 0.9008], ["O", 0.0088, 0.0019, 0.952], ["O", 0.9816, 0.8444, 0.1349], ["Ti", 0.6542, 0.7764, 0.2584], ["Ga", 0.458, 0.0352, 0.1817], ["O", 0.3445, 0.8105, 0.7612], ["O", 0.0424, 0.6011, 0.2044], ["Ga", 0.9089, 0.9268, 0.8598], ["Ti", 0.1878, 0.5821, 0.2773], ["O", 0.5194, 0.5407, 0.4125], ["O", 0.1744, 0.9665, 0.4856], ["O", 0.1588, 0.7054, 0.6168], ["O", 0.5197, 0.6665, 0.6222], ["O", 0.2119, 0.7349, 0.1882], ["O", 0.739, 0.1757, 0.6862], ["O", 0.7743, 0.1722, 0.334], ["O", 0.9739, 0.8044, 0.7676], ["Ti", 0.1485, 0.0807, 0.8071], ["Ti", 0.1874, 0.3905, 0.8466], ["O", 0.5553, 0.7886, 0.4158], ["O", 0.7118, 0.7597, 0.1018], ["O", 0.3257, 0.6362, 0.3602], ["Ti", 0.4404, 0.685, 0.4771], ["Ti", 0.2235, 0.1539, 0.0632], ["O", 0.1453, 0.5582, 0.7846], ["Ti", 0.0014, 0.3796, 0.4498], ["O", 0.7957, 0.809, 0.908], ["O", 0.1446, 0.759, 0.9406], ["O", 0.2568, 0.1386, 0.7143], ["Ti", 0.2277, 0.3001, 0.3196], ["Ga", 0.3901, 0.228, 0.7181], ["O", 0.7366, 0.6552, 0.3027], ["O", 0.452, 0.5951, 0.8535], ["Ga", 0.6382, 0.866, 0.5343], ["Ti", 0.4416, 0.18, 0.4307], ["Ti", 0.1808, 0.5268, 0.621], ["Ti", 0.6489, 0.5454, 0.6514], ["O", 0.7442, 0.8979, 0.319], ["Ti", 0.6468, 0.2545, 0.2973], ["O", 0.0215, 0.5045, 0.5674], ["O", 0.9948, 0.3868, 0.8318], ["Ti", 0.0387, 0.6724, 0.8364], ["Ti", 0.4207, 0.4666, 0.9288], ["Ga", 0.5025, 0.74, 0.7775], ["O", 0.6821, 0.6592, 0.7725], ["Ti", 0.452, 0.4186, 0.5138], ["O", 0.3819, 0.3724, 0.3503], ["O", 0.5394, 0.1757, 0.7573], ["O", 0.758, 0.4258, 0.7324], ["O", 0.1548, 0.9285, 0.7499], ["O", 0.9626, 0.6422, 0.9797], ["O", 0.5572, 0.8237, 0.9078], ["O", 0.7456, 0.5179, 0.0272], ["O", 0.2894, 0.5051, 0.1879], ["O", 0.7993, 0.0026, 0.0909], ["O", 0.8856, 0.4226, 0.3589], ["O", 0.1883, 0.3797, 0.6773], ["O", 0.2471, 0.0291, 0.9303], ["O", 0.6991, 0.0149, 0.5163], ["Ti", 0.4369, 0.5282, 0.2569], ["O", 0.2571, 0.4752, 0.9612], ["O", 0.9049, 0.6064, 0.7427], ["Ti", 0.6559, 0.0325, 0.7389], ["Ti", 0.8063, 0.0255, 0.3953], ["O", 0.0856, 0.2352, 0.4054], ["O", 0.4904, 0.6853, 0.2111], ["O", 0.5287, 0.1405, 0.2852], ["O", 0.1469, 0.4489, 0.3814], ["O", 0.9194, 0.188, 0.0553], ["O", 0.9249, 0.3126, 0.5889], ["O", 0.3468, 0.8193, 0.5138], ["O", 0.5651, 0.924, 0.1374], ["O", 0.5474, 0.4163, 0.6533], ["O", 0.7329, 0.5286, 0.5237], ["O", 0.3381, 0.5281, 0.5613], ["Ga", 0.8003, 0.6673, 0.0023], ["Ti", 0.7615, 0.1456, 0.0268], ["O", 0.4894, 0.474, 0.0929], ["O", 0.963, 0.0239, 0.2978], ["O", 0.3648, 0.9261, 0.2669], ["O", 0.3547, 0.8356, 0.0224], ["Ti", 0.6556, 0.8907, 0.003], ["O", 0.1319, 0.0537, 0.1416], ["Ti", 0.663, 0.2974, 0.7854], ["Ga", 0.8924, 0.1575, 0.6385], ["Ti", 0.9196, 0.4457, 0.7003], ["Ga", 0.3233, 0.9618, 0.4195], ["O", 0.377, 0.135, 0.0892], ["O", 0.6714, 0.0413, 0.9102], ["O", 0.6664, 0.2452, 0.1149], ["O", 0.574, 0.9021, 0.6852], ["Ga", 0.0644, 0.0705, 0.4206], ["O", 0.8033, 0.9533, 0.7367], ["O", 0.2961, 0.1512, 0.3564], ["Ti", 0.07, 0.7214, 0.1009], ["Ti", 0.9735, 0.0081, 0.1269], ["O", 0.3534, 0.3436, 0.8269]]}, "structure_after_r2scan": {"lattice_angstrom": [[11.329, 0.215, -0.202], [0.215, 11.214, 0.043], [-0.202, 0.043, 11.263]], "sites_fractional": [["Ga", 0.7306, 0.5042, 0.3774], ["O", 0.4694, 0.0241, 0.4842], ["O", 0.6298, 0.4278, 0.2565], ["O", 0.5728, 0.3794, 0.9133], ["O", 0.7413, 0.7889, 0.5814], ["O", 0.1964, 0.279, 0.1779], ["Ga", 0.3671, 0.7845, 0.176], ["Ga", 0.9569, 0.2449, 0.9018], ["O", 0.9827, 0.1433, 0.7678], ["Ti", 0.7974, 0.7665, 0.7235], ["O", 0.4, 0.2625, 0.5686], ["O", 0.9335, 0.0602, 0.5177], ["Ti", 0.6372, 0.4172, 0.0654], ["Ti", 0.2286, 0.8393, 0.622], ["O", 0.7812, 0.254, 0.8952], ["O", 0.5913, 0.2813, 0.4441], ["O", 0.1375, 0.2369, 0.9227], ["Ti", 0.2638, 0.8581, 0.8978], ["O", 0.0112, 0.9984, 0.952], ["O", 0.989, 0.8393, 0.1324], ["Ti", 0.6623, 0.7779, 0.2603], ["Ga", 0.4584, 0.0334, 0.1807], ["O", 0.3435, 0.8091, 0.7585], ["O", 0.0538, 0.5916, 0.1997], ["Ga", 0.9071, 0.9274, 0.8619], ["Ti", 0.1975, 0.5766, 0.2811], ["O", 0.5339, 0.5355, 0.4292], ["O", 0.1817, 0.9684, 0.4869], ["O", 0.1629, 0.7048, 0.5981], ["O", 0.515, 0.669, 0.6241], ["O", 0.2173, 0.7282, 0.1874], ["O", 0.7288, 0.1835, 0.6845], ["O", 0.7824, 0.1711, 0.3169], ["O", 0.968, 0.8073, 0.7639], ["Ti", 0.144, 0.0773, 0.8032], ["Ti", 0.1779, 0.3918, 0.8415], ["O", 0.5593, 0.7998, 0.4107], ["O", 0.7159, 0.7553, 0.1031], ["O", 0.3371, 0.6302, 0.3644], ["Ti", 0.4534, 0.6951, 0.4695], ["Ti", 0.2195, 0.1539, 0.0636], ["O", 0.1382, 0.5586, 0.7703], ["Ti", 0.9944, 0.3782, 0.4479], ["O", 0.7945, 0.8121, 0.91], ["O", 0.1435, 0.7525, 0.936], ["O", 0.2546, 0.1336, 0.7155], ["Ti", 0.2299, 0.2966, 0.328], ["Ga", 0.3826, 0.2242, 0.7258], ["O", 0.7361, 0.6493, 0.3124], ["O", 0.4436, 0.5956, 0.8554], ["Ga", 0.6158, 0.9041, 0.5285], ["Ti", 0.4603, 0.1771, 0.4341], ["Ti", 0.173, 0.5226, 0.6082], ["Ti", 0.649, 0.5499, 0.6533], ["O", 0.7593, 0.8906, 0.3153], ["Ti", 0.6486, 0.2537, 0.2943], ["O", 0.0103, 0.5062, 0.5577], ["O", 0.9892, 0.39, 0.8233], ["Ti", 0.0323, 0.6705, 0.8316], ["Ti", 0.409, 0.4676, 0.9305], ["Ga", 0.5003, 0.7336, 0.7838], ["O", 0.6761, 0.6632, 0.7765], ["Ti", 0.4496, 0.4154, 0.5198], ["O", 0.3879, 0.3624, 0.3636], ["O", 0.5366, 0.1828, 0.7706], ["O", 0.7568, 0.4332, 0.7469], ["O", 0.1497, 0.9261, 0.7415], ["O", 0.9628, 0.637, 0.9755], ["O", 0.5563, 0.8314, 0.9041], ["O", 0.746, 0.517, 0.0291], ["O", 0.2986, 0.4927, 0.1974], ["O", 0.8082, 0.0045, 0.0976], ["O", 0.8712, 0.4141, 0.3559], ["O", 0.1818, 0.3748, 0.672], ["O", 0.2408, 0.0208, 0.9303], ["O", 0.7063, 0.0301, 0.4962], ["Ti", 0.4514, 0.5221, 0.2598], ["O", 0.2462, 0.4787, 0.9586], ["O", 0.8973, 0.6138, 0.7343], ["Ti", 0.6504, 0.0455, 0.7542], ["Ti", 0.816, 0.0228, 0.3857], ["O", 0.0888, 0.2353, 0.4074], ["O", 0.4933, 0.6781, 0.2175], ["O", 0.5302, 0.1443, 0.2789], ["O", 0.1506, 0.4484, 0.3909], ["O", 0.9265, 0.1872, 0.0557], ["O", 0.9166, 0.3127, 0.5835], ["O", 0.3527, 0.8222, 0.5116], ["O", 0.5692, 0.9202, 0.1426], ["O", 0.5554, 0.4152, 0.6605], ["O", 0.7528, 0.5258, 0.5408], ["O", 0.3344, 0.5137, 0.5678], ["Ga", 0.802, 0.664, 0.0003], ["Ti", 0.7679, 0.1497, 0.0324], ["O", 0.4834, 0.4766, 0.089], ["O", 0.9734, 0.0198, 0.2976], ["O", 0.3657, 0.9259, 0.2625], ["O", 0.3577, 0.824, 0.0194], ["Ti", 0.6564, 0.8904, 0.0052], ["O", 0.1395, 0.0497, 0.1436], ["Ti", 0.6555, 0.3077, 0.783], ["Ga", 0.8804, 0.1567, 0.6352], ["Ti", 0.9073, 0.4522, 0.6887], ["Ga", 0.3266, 0.9689, 0.4152], ["O", 0.3755, 0.1342, 0.0824], ["O", 0.6711, 0.0444, 0.9232], ["O", 0.6695, 0.2542, 0.1147], ["O", 0.5693, 0.9302, 0.6849], ["Ga", 0.0654, 0.0725, 0.4245], ["O", 0.7993, 0.9618, 0.7391], ["O", 0.3057, 0.1455, 0.3669], ["Ti", 0.0756, 0.7134, 0.0959], ["Ti", 0.9816, 0.0058, 0.1262], ["O", 0.3459, 0.3422, 0.8311]]}, "run_times": ["r²SCAN and HSE06 on the channel's crystal in our DFT code (8 atoms): 8 s on 16 vCPUs (Intel Xeon).", "melt and quench of the insulator on the channel with PET-MAD, 10 runs (277 atoms): 732 to 2,500 s each on 16 vCPUs (AMD EPYC, Intel Xeon).", "r²SCAN relaxation of the stack in our DFT code, 10 runs (373 atoms): 135 to 520 s each on 16 vCPUs (AMD EPYC, Intel Xeon).", "melt, quench and vibrations of the glass with PET-MAD, on its energy's gradient, 6 runs (114 atoms): 4,845 to 5,196 s each on 4 vCPUs (AMD EPYC).", "r²SCAN relaxation of the glass in our DFT code, 6 runs (114 atoms): 196 to 610 s each on 16 vCPUs (AMD EPYC).", "levels of the glass in our DFT code, once with HSE06 and twice with dielectric-dependent PBE0, 6 runs (114 atoms): 370 to 831 s each on 16 vCPUs (AMD EPYC, Intel Xeon)."]}